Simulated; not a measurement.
{"formula": "NiCuAs2", "space_group": "P-3m1", "property": "optical response and colour of a metal", "method": {"name": "r²SCAN", "program": "dft", "known_error": "In our tests on 21 metals, its reflectance near 633 nm missed the measured one by 4 percentage points in the median, but by 19 to 28 in copper, TiN and AuAl₂, and in an earlier test by 38 in VN."}, "notes": ["The spectrum is that of independent particles, without local fields or spin–orbit coupling. The free electrons' damping isn't calculated, but taken as 0.1 eV. The transitions between bands are smeared by 0.1 eV, and their lifetimes, which would smooth peaks and dips, are left out.", "A reflectance is a flat surface's at normal incidence, and the colour is that of its mirror reflection in daylight. They and ε are means over polarisations. The film is free-standing and has that mean ε, and the sunlight is AM1.5G. The sphere is far smaller than the wavelength, and a value for a range is a mean over photon energy.", "r²SCAN puts the filled d bands of Cu too high, so any transitions from them begin too low, in a true metal by some tenths of an eV.", "The lowest plasmon is taken as the first energy at which ε₁ rises through zero with an ε₂ under 2, or under 5 if that zero is sharp. The strongest peak of energy loss can lie far higher. Over 8 eV ε₁ often grazes zero, so the plasmon can be many eV wide, and another zero could have counted. Its energy hasn't been tested against measurement."], "values": {"unscreened_plasma_energy_of_free_electrons_eV": 6.03, "least_unscreened_plasma_energy_over_polarisations_eV": 5.01, "polarisation_of_plasmon_and_onset": "across c", "lowest_plasmon_eV": 18.87, "interband_onset_eV": null, "reflectance_percent": {"450 nm": 62, "550 nm": 68, "633 nm": 73, "650 nm": 73}, "permittivity_at_633_nm": {"ε1": -18, "ε2": 23}, "interband_ε2": {"0.5 eV": 40, "0.75 eV": 39, "1 eV": 44, "1.25 eV": 50, "1.5 eV": 44, "2 eV": 21, "3 eV": 9.8, "5 eV": 6.7}, "plasmonic_quality_−ε1/ε2_at_633_nm": 0.78, "colour_CIELAB": {"L*": 86, "a*": 2, "b*": 6, "C*": 6}, "sunlight_absorbed_by_an_opaque_piece_percent": 31, "daylight_through_a_10_nm_film_percent": 22, "width_of_hyperbolic_range_eV": 0.0, "absorption_of_a_small_sphere_in_water_um2_per_um3": {"400 to 700 nm": 16, "700 to 1350 nm": 3.0}, "mean_interband_ε2_from_800_to_2500_nm": 44}, "structure": {"cell": {"a": 3.73, "c": 4.992}, "sites": [["Ni", "1a", 0, 0, 0], ["Cu", "1b", 0, 0, 0.5], ["As", "2d", "1/3", "2/3", 0.2185]], "relaxed_in": "r²SCAN", "starting_structure": "a calculated one from the Alexandria database"}, "ground_state": {"method": "r²SCAN", "program": "dft", "energy_above_hull_meV_per_atom": 56, "magnetic_order": "none"}, "notes_on_the_results": {"notes": ["The free electrons' plasma energy is 6.03 eV (6.5 across c and 5.0 along c). The plasmon is given for light polarised across c, where the crystal conducts best. With the transitions between bands, the lowest plasmon lies at 18.87 eV, where that polarisation's ε₁ rises through zero and ε₂, with the free electrons' part, is 0.50.", "Up to 8 eV, the mean ε₂ of the transitions between bands has a local peak of 50 at 1.2 eV. For light polarised across c, the ε₂ of the transitions between bands is already over 1 at 0.3 eV, the lowest energy that is looked at, so no onset is given. A clear window, in which it stays under 1 just above the plasmon, is looked for only where the plasmon lies under 5 eV.", "At 633 nm, depending on the polarisation, it reflects 75% across c and 71% along c, a contrast of 4 points.", "The absorption of a small sphere of it in water has no strong, clear peak between 0.5 and 5 eV, but rises to 78 μm² per μm³ by 5 eV. The sphere's plasmon needs ε₁ near −3.5 and a small ε₂.", "From 3.39 eV to 4.10 eV, ε₁ is negative for one polarisation and positive for another, and that is the widest of several such stretches. But to count as hyperbolic it has to be larger in size than ε₂ in both, and no such range is 0.05 eV wide. Within that stretch it comes nearest at 3.60 eV, where ε is −3.7 + 9.5i across c and 1.2 + 9.3i along c."]}, "run_times": {"this_property": ["r²SCAN single point with independent-particle optics (4 atoms, 1,152 k-points, 59 bands, k·p interpolation between the k-points): 55 s on 4 vCPUs (AMD EPYC)."]}}